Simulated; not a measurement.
{"formula": "GaSe2", "space_group": "P1", "property": "point defect", "of": {"defect": "I on Se's site", "site": ["Se", "1a", 0.4014, 0.4863, 0.4292]}, "method": {"name": "HSE06 supercell at one k-point, with the atoms held where r²SCAN+rVV10 left them after a search in PBEsol, and corrected for its size", "program": "VASP 6.6.1, with our DFT code for the band gap and the permittivities, and pydefect 0.10.1 for the correction"}, "notes": ["Charges from +1 to −1 were calculated, in a supercell of 48 atoms whose images lie 10.6 Å apart. There, at one mean-value k-point, away from Γ, VASP relaxed 13 defect structures with PBEsol, and then, with r²SCAN+rVV10, the best at each charge that the defect held. A relaxation stops, often at its first step in the second functional, once it is predicted to gain under 4 meV more in the first or 8 meV in the second, and that gain is counted. One that runs out of steps may have up to 50 meV left. The size correction (after Kumagai and Oba) uses a static permittivity of 8.3 to 17.6 by axis. Of three sites it is on the one that is lowest at a charge of +1, by 0.09 and 0.29 eV in PBEsol. Its other charges were started only there, and on another site its levels may differ. Of the four sites that Se has, only three were calculated.", "Only the nearest neighbours are listed, so longer bonds may be left out."], "caution": "The crystal's structure or ground state is in some doubt; see the notes after the results.", "values": {"host_band_gap_eV": 1.6, "stable_charges": [1, 0, -1], "transition_levels": [{"charges": "+1/0", "above_valence_band_eV": 0.7, "below_conduction_band_eV": 0.9}, {"charges": "0/-1", "above_valence_band_eV": 1.22, "below_conduction_band_eV": 0.38}]}, "structure": {"cell": {"a": 3.849, "b": 6.041, "c": 6.901, "alpha": 69.54, "beta": 87.06, "gamma": 81.91}, "sites": [["Ga", "1a", 0, 0, 0], ["Ga", "1a", 0.324, 0.582, 0.739], ["Se", "1a", 0.1234, 0.9949, 0.6667], ["Se", "1a", 0.4014, 0.4863, 0.4292], ["Se", "1a", 0.4973, 0.8919, 0.2387], ["Se", "1a", 0.8427, 0.4184, 0.9709]], "relaxed_in": "r²SCAN+rVV10", "starting_structure": "a calculated one from the Alexandria database"}, "ground_state": {"method": "r²SCAN+rVV10", "program": "our DFT code", "energy_above_hull_meV_per_atom": 82, "magnetic_order": "none"}, "notes_on_the_results": {"notes": ["VASP then ran HSE06 on three of the defect's structures and on the perfect cell, with the atoms held. Those are the states that were stable in r²SCAN or might become so, and the hybrid hasn't tested any other charge. The valence-band top is the perfect cell's highest level, moved by r²SCAN's step from its k-point to the true top, and the gap of 1.6 eV is HSE06's by our DFT code.", "As the Fermi level rises through the gap, the defect's charge goes from +1 to 0, then −1. (+1/0) lies 0.70 eV above the valence-band top and 0.90 eV below the conduction-band bottom. (0/−1) lies 1.22 eV above the valence-band top and 0.38 eV below the conduction-band bottom.", "Counting from the valence-band top, the study from r²SCAN+rVV10's energies, in the same gap, has (+1/0) at 0.62 eV; (0/−1) at 1.15 eV.", "At a charge of +1, it has 1 Ga at 2.71 Å and 2 Se at 2.73 to 2.94 Å, where Se had 1 Ga at 2.40 Å and 1 Se at 2.41 Å, and lies 0.3 Å off the site. At a charge of 0, with one unpaired electron and 72% of the atoms' spin on one I and one Se, it has 1 Ga at 2.59 Å and 2 Se at 3.01 to 3.09 Å, where Se had 1 Ga at 2.40 Å and 2 Se at 2.41 to 3.16 Å, and lies 0.3 Å off the site. At a charge of −1, it has 1 Ga at 2.49 Å, where Se had 1 Ga at 2.40 Å and 1 Se at 2.41 Å (of which 1 Se is now 3.23 Å away), and lies 0.6 Å off the site, and one Se atom has moved 0.7 Å away from the defect's site.", "The remaining notes are on the crystal's structure and ground state.", "At its size, the gap in r²SCAN+rVV10 is typically 20 to 40% too narrow, by our tests, and can be under half the real one."], "on_the_method": {"known_error": "Twenty donors' levels were 0.13 eV from measured ones on average, but the eight deeper than 0.1 eV were 0.3 off and the worst 1.2."}}, "run_times": {"this_property": ["Our DFT code, r²SCAN single point, 2 runs (6 atoms): 13 s (72 k-points) and 30 s (280 k-points) on 4 vCPUs (AMD EPYC).", "Our DFT code, r²SCAN single point with band energies, 3 runs (6 atoms, 72 k-points): from 17 s (bands at 75 k-points) to 27 s (bands at 216 k-points) on 4 vCPUs (AMD EPYC), summing to 66 s.", "Our DFT code, HSE06 single point with band energies (6 atoms, 112 k-points, bands at 4 k-points): 2.2 min on 16 vCPUs (AMD EPYC).", "Our DFT code, r²SCAN single point with band energies (6 atoms, 144 k-points, bands at 4 k-points): 24 s on 4 vCPUs (Intel Xeon).", "Our DFT code, r²SCAN DFPT Γ-point phonons, permittivity and Born charges with their ground state (6 atoms, 160 k-points, 576-point k-mesh for the density and further k-points of its own for the field's response): 1.9 min on 16 vCPUs (AMD EPYC).", "pydefect, finite-size charge corrections, 14 runs: 2 s each on 4 vCPUs (AMD EPYC), summing to 28 s.", "Its runs, timed or not, include those on the perfect crystal, and the semilocal search for the defect's structures."]}}